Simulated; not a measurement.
{"formula": "AgCrTiS4", "space_group": "P2_1/m", "property": "band gap", "method": {"name": "HSE06, without phonons or spin–orbit coupling", "program": "dft", "known_error": "In our tests HSE06 left no gap in two magnets that are measured to have one of about 1 eV or more."}, "notes": ["The calculation keeps the crystal's symmetry, so it could miss a gap that needs orbitals or charges to order, or atoms to pair.", "The remaining notes are on the crystal's structure and ground state.", "Without a U, r²SCAN can turn an insulating sulfide or selenide with moments into a metal, as r²SCAN did GaV₄S₈ in our tests, though most such metals had no gap in HSE06 either.", "r²SCAN can give a metal moments that are too large, or that the real one lacks, and can choose the wrong order."], "structure": {"cell": {"a": 5.931, "b": 3.47, "c": 12.778, "beta": 91.78}, "sites": [["Ag", "2e", 0.2297, 0.25, 0.2607], ["Cr", "2e", 0.2691, 0.25, 0.5052], ["Ti", "2e", 0.2481, 0.25, 0.9963], ["S", "2e", 0.5776, 0.25, 0.3885], ["S", "2e", 0.5776, 0.25, 0.8904], ["S", "2e", 0.9207, 0.25, 0.5981], ["S", "2e", 0.9231, 0.25, 0.112]], "relaxed_in": "r²SCAN", "starting_structure": "a calculated one from the Alexandria database"}, "values": {"band_gap_eV": 0.0}, "ground_state": {"method": "r²SCAN", "program": "dft", "energy_above_hull_meV_per_atom": 44, "band_gap_eV": 0.0, "magnetic_order": "antiferromagnetic"}, "notes_on_the_results": {"notes": ["The remaining notes are on the crystal's structure and ground state.", "Another structure of this formula, one from the Materials Project in space group I2_12_12_1, lies 40 meV per atom below the crystal."]}, "run_times": {"this_property": ["HSE06 single point with band energies, 2 runs (28 atoms, 36 k-points, bands at 13 k-points, spin-polarised): 4.3 to 4.6 min each on 32 vCPUs (Intel Xeon).", "PBEsol+U single point, 6 runs (28 atoms, 6 k-points, spin-polarised): 43 to 70 s each on 4 vCPUs (Intel Xeon), summing to 6.0 min.", "PBEsol+U search for the lowest filling of the orbitals (28 atoms, 6 k-points, spin-polarised, light settings): 4.8 min on 4 vCPUs (Intel Xeon).", "Together these used 5.5 vCPU-hours."]}}